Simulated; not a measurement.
{"formula": "CrN", "space_group": "Immm", "property": "magnetocrystalline anisotropy and orbital moments", "method": {"name": "r²SCAN with spin–orbit coupling, in the projected form, by second variation", "program": "dft", "known_error": "On insulators with first-row d³ or high-spin d⁵ ions in our tests, it missed the measured anisotropy by up to 0.35 meV per magnetic atom. On eight of those in the DFT code, second variation missed by up to 0.13 meV, which was half of that crystal's measured value, and gave the wrong sign for one with a tiny anisotropy. r²SCAN has no unique form for spins that can tilt. On 60 random magnets with small cells, in the DFT code but with older PAW data and coarser k-meshes, the spin–orbit part in its multicollinear form, which we trust less, differed from the projected form's by a median of 21%, and had the other sign for 6. In the projected form, second variation came within 10% of self-consistent runs for 56 of the 58 of those that had both."}, "notes": ["These values belong to the calculated collinear order, which may well not be the real one, and another order would have others.", "The anisotropy is for 0 K, and includes the dipolar energy. We haven't tested the orbital moments against measurements.", "The remaining notes are on the crystal's structure and ground state.", "r²SCAN can choose the wrong magnetic order, or give one to a crystal that really has none."], "caution": "Some of these results are doubtful; see the notes after them.", "structure": {"cell": {"a": 2.881, "b": 2.978, "c": 4.138}, "sites": [["Cr", "2a", 0, 0, 0], ["N", "2c", 0.5, 0.5, 0]], "relaxed_in": "r²SCAN", "starting_structure": "a calculated one from the Materials Project"}, "values": {"anisotropy_constant_MJ_per_m3": 0.32, "anisotropy_energy_meV_per_magnetic_atom": 0.035, "easy_axis": "b", "hard_axis": "a", "direction_is_clear_of_the_known_error": false, "orbital_moments_μB": {"spins along b": {"Cr": -0.021}, "spins along c": {"Cr": -0.019}}}, "ground_state": {"method": "r²SCAN", "program": "dft", "energy_above_hull_meV_per_atom": 0, "magnetic_order": "antiferromagnetic"}, "notes_on_the_results": {"notes": ["In the calculated order, spins are opposed in all of the Cr–Cr pairs at 2.88 Å and in half at 2.93 Å. The real crystal's pattern can be another.", "Spin–orbit coupling is added to the collinear state by second variation. In r²SCAN the spin moments within atomic spheres are Cr ±2.32 μB. Without spin–orbit coupling, and on a rough k-mesh, the gap is about 0.4 eV.", "The easiest direction comes out as b. Spins along c cost 0.0351 meV per magnetic atom more, and along a, the hardest, 0.0733. The barrier between the first two is K = 0.317 MJ/m³, to within about 0.001 from the k-points and their smearing. K is less than semilocal functionals usually miss by in an insulator, so which direction is easier isn't settled.", "In meV per magnetic atom, the energy along c less that along b is made of +0.0075 from spin–orbit coupling in second variation and +0.0276 from the dipolar fields between the atoms (without a sample's shape). Half the change in each element's spin–orbit energy is Cr +0.0065, N +0.0009. That splits what two elements cause together equally between them, and would add up to the first part if second order were exact.", "Orbital moments are means over a site's atoms, projected on orthogonalised (Löwdin) atomic orbitals, in second variation, and positive where parallel to the atom's spin.", "The dipolar part is summed over the spin density of the run without spin–orbit coupling. It leaves out each atom's field on itself, taking an atom to be all the points that lie nearest to it. With touching spheres as the atoms, it would be +0.0269 meV per magnetic atom, in place of +0.0276.", "In its projected form, r²SCAN sees the spin density only along the direction that is being tested, so a tilt of the spins away from that direction has no exchange field.", "The finest k-mesh has 2,520 points, with a smearing of 0.05 eV. The directions are compared by their free energies at that smearing. The PAW data and the cutoff, of 561 eV, are the defaults of the DFT code.", "The remaining notes are on the crystal's structure and ground state.", "The crystal's structure is within 0.1 Å of space group Fm-3m.", "The crystal's relaxation began in space group Pmmn with 4 atoms in the primitive cell, and ended within 0.03 Å of the higher symmetry of space group Immm.", "In its magnetic order, a distortion shifts atoms by up to 0.08 Å, which is averaged out in the structure that is given.", "Calculated moments can open a gap as narrow as this crystal's in one that is really a metal, as r²SCAN's do in TaSe₂, though a real gap may also be wider."]}, "run_times": {"this_property": ["r²SCAN single point (8 atoms, 315 k-points, spin-polarised): 23 s on 4 vCPUs (Intel Xeon).", "NumPy and SciPy, dipolar sum over the spin density: 5 s on 4 vCPUs (Intel Xeon).", "r²SCAN single point with force-theorem magnetic anisotropy, continued from the converged state (8 atoms, 315 k-points, 2,520-point k-mesh for the non-self-consistent bands, spin-polarised): 2.7 min on 4 vCPUs (Intel Xeon).", "Together these used 13 vCPU-minutes."]}}